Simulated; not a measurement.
{"formula": "NaLi3Np2S6", "space_group": "C2/m", "property": "altermagnetism and spin splitting", "method": {"name": "r²SCAN", "program": "dft", "known_error": "Its classing of a given order agreed with a second analysis for all 137 antiferromagnets in our tests, so it is as sure as the calculated order and structure."}, "notes": ["These values belong to the calculated collinear order, which may well not be the real one, and another order would have others.", "The values leave out spin–orbit coupling.", "The remaining notes are on the crystal's structure and ground state.", "A partly filled 5f shell has several states in r²SCAN, and a calculation can end in one that is up to 0.1 eV per atom above the lowest, with another gap and another ranking of the magnetic orders.", "The moments on neptunium are the spins alone, without the orbital moment, which opposes the spin and is usually as large or larger. The real moments on neptunium, and their order, may be quite different, or they may vanish.", "r²SCAN puts the filled 5f levels of neptunium too high and the empty ones too low, so the real gap may be much wider than r²SCAN's.", "With spin–orbit coupling a gap in r²SCAN is usually too narrow, so it needn't be nearer the real one than the gap without.", "r²SCAN can choose the wrong magnetic order, or give one to a crystal that really has none."], "structure": {"cell": {"a": 16.39, "b": 3.972, "c": 7.802, "beta": 101.75}, "sites": [["Na", "2a", 0, 0, 0], ["Li", "2c", 0, 0, 0.5], ["Li", "4i", 0.3403, 0, 0.1604], ["Np", "4i", 0.3406, 0, 0.6783], ["S", "4i", 0.1689, 0, 0.5723], ["S", "4i", 0.1747, 0, 0.0949], ["S", "4i", 0.4991, 0, 0.7358]], "relaxed_in": "r²SCAN", "starting_structure": "a calculated one from the Alexandria database"}, "values": {"is_altermagnet": false, "largest_spin_moment_within_a_sphere_μB": 2.85}, "ground_state": {"method": "r²SCAN", "program": "dft", "energy_above_hull_meV_per_atom": 43, "magnetic_order": "antiferromagnetic"}, "notes_on_the_results": {"notes": ["In the calculated order, spins are opposed in all of the Np–Np pairs at 3.97 Å and in half at 4.14 Å. The real crystal's pattern can be another.", "It isn't an altermagnet, since a translation takes one spin's atoms to the other's, which makes the two spins' bands the same at every k-point. None of the orders that were searched is one."]}}